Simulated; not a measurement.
{"step": "Co(tmeda)Cl2* → Co(CH3N(CH2)CH2CH2N(CH3)CH3)Cl2* + H*", "covered_by": "I*, 6 in the cell, or 3.8 a nm²", "abbreviations": {"tmeda": "tetramethylethylenediamine, C6H16N2"}, "face": "CoSi(100)", "about": "Part of a network of reactions for the thermal atomic layer deposition of CoSi on itself. The slab was cut from the crystal at rev-vdW-DF2's lattice (a = 4.419 Å), and is 7.5 Å thick, with its lowest 50% of atoms held and Co and Si outermost. In rev-vdW-DF2 it had the lowest surface energy, by only 1 to 3%, of 29 endings of 6 low-index faces that aren't polar, each in its smallest cell, at chemical potentials midway between those of the film's equilibria with its two neighbouring solids. In rev-vdW-DF2's tests of this slab with Cl, CO and an adatom, a finer k-mesh than the energies' moved an energy of adsorption by up to 0.008 eV (0.5%), a wider cell (where the site was the same) by 0.005 eV (0.3%), and more held layers by 0.01 eV (0.7%), where the percentages are of those energies' mean size. The clean slab has no moment in rev-vdW-DF2, but r²SCAN+rVV10 has a magnetic state that is 20 meV an atom lower, which isn't used.", "method": "Plane-wave PAW DFT in our DFT code. rev-vdW-DF2 made the structures and vibrations, from starts that learned potentials proposed, and r²SCAN+rVV10, optB88-vdW and RPBE are single points on those structures. optB88-vdW is close kin to rev-vdW-DF2, so their agreement shows little. RPBE has no dispersion, so it binds large fragments too weakly, to the slab and to each other. A star marks what is adsorbed. Energies are electronic, with no zero-point energy unless they say so. PET-MAD ran with D3 dispersion. The slab is Co64Si64, with its lowest 64 atoms held, in a cell of 1.56 nm² by 25 Å, with a dipole correction. Its k-mesh is 2×2 shifted for structures and 2×2 shifted for energies, which are extrapolated from a Gaussian smearing of 0.2 eV. Each energy had a search for lower electronic states. rev-vdW-DF2's also tested for a magnet, and the other methods have spin only where it found one. In a bond or a structure the slab's atoms are marked (s) and the layer's (l), and z is from the slab's highest atom under the layer alone. Atoms count as bonded within 1.22 times the sum of their covalent radii plus 0.1 Å, and hollows of different stacking aren't told apart. Wavenumbers are with the slab held still, so by the reduced mass the stretch of a bond to one of its atoms is too low, by up to about half where that atom is much the lighter. The layer is held still too, so the stretch of a heavy atom's bond to one of its light atoms can be several times too low. The layer's copies are spectators, and whatever the equation names is added to them. Every structure has that same count, which stay whole on the slab but are arranged anew, and its energy is taken against the layer alone, as its own search arranged it, which needn't be the lowest way. What is added can squeeze the spectators into the rest of a small cell, which can cost more than on a wide face at this coverage. Only a metal atom that is added, bare or in a complex, may bond to spectators, and not if one of its ligands is their like. Any other bond to one counts as another species, and so as another step. Whether such a layer would form, or last at a process's temperature, isn't tested here. Each reactant and product is at its lowest found, in a cell of its own with the whole layer. But Co(tmeda)Cl2* was sought by landing the free molecule, so a lower form may lie behind a barrier. A path may pass through such a form, and the values still count from the given one.", "the_layer_alone_in_rev-vdW-DF2": {"copies_by_their_bonds": {"I to 1 Co and 1 Si": 6}}, "search": "The learned potential PET-MAD began 18 scans and 40 guesses with the bonds half made, tried tops in 80 further arrangements of the spectators, and refined the lowest. A further search put DFT's top on the clean face among the spectators. DFT tried only the lowest few paths, and a lower one may exist. Moves between sites, of the spectators too, are taken to be faster than the step.", "known_errors": ["Against 15 barriers of small molecules on Ru, Rh, Ir and NiAl, derived from measurements (three are those of functionals that match molecular beams, one of them RPBE), the mean absolute error was 0.41 eV (46% of the mean size) in rev-vdW-DF2, 0.50 (55%) in r²SCAN+rVV10, 0.35 (39%) in optB88-vdW and 0.16 (18%) in RPBE. On average rev-vdW-DF2 put the 7 from the gas 0.56 eV (77%) too low, the 5 splittings on the surface 0.29 eV (31%) too low and the 3 recombinations 0.28 eV (22%) too high. In rev-vdW-DF2, 29 differences between them of over 0.2 eV (0.87 on average) were 58% off, and 86% had the right sign. So rev-vdW-DF2 missed our pass mark (0.2 eV and 25%, with differences under 50% off and 85% right in sign). RPBE met it. Trends between faces are barely tested. No measured case had a halogen, a precursor or a large ligand, or was on Mo or a silicide.", "In all 26 whole reactions that were checked against tabulated enthalpies (of metal halides, carbonyls and RuO₄), all four methods put the way from the gaseous precursor to the film too far uphill, by a mean 1.6 to 1.9 eV a molecule (47% to 57% of the mean size). Their spread doesn't show this error, and how it's shared among the steps is unknown.", "That check is of clean faces. Among spectators only two values were checked, water's binding among O on Ru and CO's barrier to burning among O on Rh (with 0.44 of a layer, against the measured 0.5), and the mean absolute error was 0.18 eV (20% of the mean size) in rev-vdW-DF2, 0.33 (37%) in r²SCAN+rVV10, 0.18 (21%) in optB88-vdW and 0.27 (30%) in RPBE. These are too few for a pass.", "A lower arrangement may exist. A fragment that is no step's reactant has seldom had such a start.", "Of 161 random states and tops on covered faces, a search twice as long from another seed found one lower by over 0.1 eV for 29 (18%), by 1.12 eV at most, and only a higher one for 25. It found one for 1 of the 2 that had none.", "In 14 random cases with no spin in the narrower cells, VASP's r²SCAN+rVV10 gave the saddles' heights over their two ends within 0.008 eV of this program's on average (1.0% of their mean size), and 0.04 eV at worst."], "outcome": "The top is a saddle that was converged on DFT's forces, with a negative curvature along its mode. DFT relaxations from its two sides gave the structures before and after it. Those could stop at 0.05 eV/Å, so either may be a shelf and no true minimum.", "top_above_the_reactants_eV": {"covered": {"rev-vdW-DF2": 1.34, "optB88-vdW": 1.49, "RPBE": 2.21}, "clean": {"rev-vdW-DF2": 1.22, "r²SCAN+rVV10": 1.28, "optB88-vdW": 1.27, "RPBE": 1.11}}, "top_above_the_free_molecule_eV": {"covered": {"rev-vdW-DF2": -1.21, "optB88-vdW": -1.21, "RPBE": 2.18, "range": "3.39 eV, 221% of their mean size (0.00 eV without RPBE)", "signs": "differ, but only by RPBE's"}, "clean": {"rev-vdW-DF2": -2.5, "optB88-vdW": -2.39, "RPBE": -0.03}}, "rise_of_the_top_from_the_clean_face_eV": {"rev-vdW-DF2": 1.29, "r²SCAN+rVV10": 1.26, "optB88-vdW": 1.18, "RPBE": 2.21, "range": "1.03 eV, 69% of their mean size (0.11 eV without RPBE)", "signs": "agree"}, "rates": {"about": "By transition-state theory, at kT/h over the highest in free energy of the top and the two sides, with no tunnelling, diffusion or count of equivalent paths. Where two fragments meet, a constant is per site, and is to be multiplied by both coverages. The adsorbate's atoms vibrate harmonically on a rigid slab, with imaginary modes and those under 50 cm⁻¹ raised to that, which understates the entropy of what is loosely bound. They leave out the layer's own vibrations and the entropy of its arrangements. The products apart have no energy here, so no rise to them is counted.", "°C": [200, 300, 400], "forward": {"rev-vdW-DF2_zero_point_change_to_the_top_eV": -0.13, "rev-vdW-DF2_prefactor_over_the_top_at_300_°C_per_s": "6.4e+11", "log10_rate_constant_per_s": {"rev-vdW-DF2": [-1.1, 1.1, 2.7], "r²SCAN+rVV10": [-1.3, 1.0, 2.6], "optB88-vdW": [-2.7, -0.1, 1.7], "RPBE": [-10.4, -6.5, -3.8], "range": [9.3, 7.6, 6.5], "range_without_RPBE": [1.6, 1.2, 1.0]}}, "from_the_gas": {"about": "Of an ideal gas that is trapped at every collision, and then either leaves or takes this step, on 15 sites a nm². It assumes a free way to where the path begins, which may be a ready hole in the layer, so the real chance may be orders of magnitude lower.", "collisions_per_site_and_s_at_10_Pa": [5100.0, 4700.0, 4300.0], "log10_chance_per_collision_if_the_way_in_is_free": {"rev-vdW-DF2": [0.0, 0.0, 0.0], "optB88-vdW": [0.0, 0.0, 0.0], "RPBE": [-31.4, -27.3, -24.4], "range": [31.4, 27.3, 24.4], "range_without_RPBE": [0.0, 0.0, 0.0]}}}, "in_rev-vdW-DF2": {"apart": {"Co(tmeda)Cl2*": "Co to 1 Si; Cl to 1 Co (×2)"}, "along_the_path": {"before": {"eV_against_the_top_on_the_structures_mesh": -0.49, "parting_C18–H21_Å": 1.13, "bonded": "Co to 1 Si; H to 1 Co; Cl to 1 Co; Cl to 1 Si"}, "top": {"eV_against_the_top_on_the_structures_mesh": 0.0, "parting_C18–H21_Å": 1.6, "bonded": "Co to 1 Si; C to 1 Co; H to 1 Co; Cl to 1 Co; Cl to 1 Si"}, "after": {"eV_against_the_top_on_the_structures_mesh": -0.14, "parting_C18–H21_Å": 2.15, "bonded": "Co to 1 Si; C to 1 Co; H to 1 Co and 1 Si; Cl to 1 Co; Cl to 1 Si"}}, "at_the_top": {"bonds_to_the_slab_Å": {"Co1–Si(s)": [2.44], "C18–Co(s)": [2.07], "H21–Co(s)": [1.49], "Cl26–Co(s)": [2.22], "Cl27–Si(s)": [2.36]}, "own_bonds_Å": {"Co1–N6": 2.02, "C2–N6": 1.48, "N6–C7": 1.49, "N6–C11": 1.51, "C11–C14": 1.51, "Co1–N17": 1.99, "C14–N17": 1.49, "N17–C18": 1.48, "N17–C22": 1.5, "Co1–Cl26": 2.19, "Co1–Cl27": 2.29}, "bader_charge_e": -0.35, "bader_charges_e": {"Co1": 0.68, "C2": 0.28, "N6": -0.91, "C7": 0.29, "C11": 0.28, "C14": 0.29, "N17": -0.91, "C18": 0.11, "C22": 0.27, "Cl26": -0.48, "Cl27": -0.61}, "work_function_eV": {"the_layer_alone": 5.19, "with_it": 4.21}, "wavenumbers_cm-1": "737i 58 78 87 94 111 128 161 179 187 196 210 226 239 249 255 272 278 284 317 327 335 341 363 402 437 462 483 502 599 609 760 784 843 922 939 954 973 985 1040 1055 1084 1099 1128 1161 1175 1213 1221 1240 1248 1275 1324 1358 1380 1389 1407 1411 1415 1426 1429 1434 1440 1442 1452 1465 1974 2884 2907 2924 2925 2927 2967 2989 2992 3013 3016 3018 3027 3057 3060 3067", "to_the_nearest_spectators_Å": ["H13–I(l) 3.10", "C2–I(l) 3.41", "Cl27–I(l) 3.48"], "structure_Å": "Co1 0.00 0.00 2.36; C2 -2.57 -1.21 3.01; H3 -2.41 -1.97 2.23; H4 -3.02 -0.32 2.56; H5 -3.26 -1.62 3.77; N6 -1.29 -0.86 3.65; C7 -1.59 0.07 4.78; H8 -2.19 0.91 4.41; H9 -0.66 0.45 5.21; H10 -2.16 -0.48 5.55; C11 -0.66 -2.11 4.22; H12 -0.25 -1.87 5.21; H13 -1.43 -2.88 4.35; C14 0.42 -2.58 3.28; H15 -0.02 -2.95 2.34; H16 1.02 -3.39 3.72; N17 1.28 -1.41 2.96; C18 2.32 -1.75 1.96; H19 2.92 -0.85 1.80; H20 3.00 -2.50 2.41; H21 1.69 -2.99 1.17; C22 2.01 -0.96 4.19; H23 2.76 -0.22 3.90; H24 2.51 -1.83 4.65; H25 1.32 -0.51 4.91; Cl26 -1.32 1.74 2.15; Cl27 1.77 1.44 2.15; Si(s) -0.40 -0.96 0.14; Co(s) 1.74 -2.06 0.00; Co(s) -1.48 1.17 0.01; Si(s) 2.65 2.11 0.07; I(l) -2.35 -5.09 2.37; I(l) -5.79 -2.12 2.29; I(l) 5.24 1.50 2.43"}}, "notes": ["Co(tmeda)Cl2* is bound differently on the clean face (Co to 2 Co and 2 Si; N to 1 Co; Cl to 1 Co (×2)), so the two faces' values are of unlike states.", "The two faces' tops are bound in unlike ways, so their difference includes a change of path."], "doubts": ["The barrier to getting through the layer from the gas has no estimate here, and may be what limits this step."], "notes_on_the_results": {"doubts": ["Co(tmeda)Cl2* has a moment, but r²SCAN+rVV10 would make the whole slab a magnet. So that method ran without spin, and its energy includes rev-vdW-DF2's change with spin, of -0.37 eV.", "Co(tmeda)Cl2* on the clean face has a moment, but r²SCAN+rVV10 would make the whole slab a magnet. So that method ran without spin, and its energy includes rev-vdW-DF2's change with spin, of -0.00 eV."]}, "run_times": ["a search for a fragment's layers with the learned potential PET-MAD (144 atoms): 2,284 s on 16 vCPUs (AMD EPYC).", "anneals by molecular dynamics, and relaxations with a learned potential, and not DFT (134 atoms): 41 s on one shared H100.", "relaxations with a learned potential, and not DFT (134 atoms): 2 s on one shared H100.", "rev-vdW-DF2 relaxation of a slab in our DFT code, 5 runs (134 atoms): 81 to 364 s each on 16 vCPUs (AMD EPYC, Intel Xeon).", "rev-vdW-DF2 single point on a slab in our DFT code, with a search for lower electronic states, 4 runs (134 to 161 atoms): 53 to 3,035 s each on 16 vCPUs (AMD EPYC, Intel Xeon).", "a search for a fragment's poses with the learned potential PET-MAD (155 atoms): 836 s on 16 vCPUs (AMD EPYC).", "a search for a step's saddles with the learned potential PET-MAD, 3 runs (155 to 161 atoms): 1,205 to 1,763 s each on 16 vCPUs (AMD EPYC, Intel Xeon).", "a search for a fragment's poses among spectators with the learned potential PET-MAD (161 atoms): 2,022 s on 16 vCPUs (Intel Xeon).", "rev-vdW-DF2 search for a saddle and its ends in our DFT code, with the learned potential PET-MAD choosing the steps (161 atoms): 2,368 s on 16 vCPUs (Intel Xeon).", "r²SCAN+rVV10 single point on a slab in our DFT code, with a search for lower electronic states, 2 runs (134 to 161 atoms): 453 to 742 s each on 16 vCPUs (Intel Xeon).", "optB88-vdW single point on a slab in our DFT code, with a search for lower electronic states, 2 runs (134 to 161 atoms): 47 to 189 s each on 16 vCPUs (AMD EPYC, Intel Xeon).", "RPBE single point on a slab in our DFT code, with a search for lower electronic states, 2 runs (134 to 161 atoms): 38 to 132 s each on 16 vCPUs (AMD EPYC, Intel Xeon).", "rev-vdW-DF2 force constants of an adsorbate by finite differences in our DFT code, 5 runs (161 atoms): 846 to 1,389 s each on 16 vCPUs (AMD EPYC)."]}